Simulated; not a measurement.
{"material": "amorphous SiO₂/largely crystalline HfO₂ with an oxide layer of Nb, at 3.6×10¹⁴ cations/cm²", "family": "thinner and thicker dipole layers between amorphous silica and largely crystalline hafnia", "design": {"dopant": "Nb", "codopant": null, "share": 50, "cations": 4}, "added_cations_1e14_per_cm2": {"Nb": 3.63}, "method": "Learned potentials made this structure. NEP89 quenched the two films, and PET-MAD relaxed them, and then, with every mass set to 25 u, melted the middle of the stack at 5000 K, held it at 3200 K for 4.5 ps, cooled it to 1400 K in 9 ps and then to 100 K, and relaxed it. r²SCAN at 500 eV (PAW, Γ point, dipole correction) then relaxed it for up to 12 steps, towards 0.12 eV/Å. Atoms tagged 0 stayed where the potentials put them, and those tagged 2 moved as one body. The undoped stacks' and crystalline oxides' values were calculated beforehand in the DFT code, with the same PAW files. A threshold shift is the vacuum step of a blank, which is the same stack with a layer of HfO₂, less this stack's. The blank's layer has as many cations as this one. What HSE06 adds to the blank is taken from a blank with eight. No cell was tested for whether bonds still join the silica to the hafnia.", "check_against_measurements": "At this dose the method failed its check. With La, Al and Y, mean shifts from the blank were 0.165 V off, where predicting no shift gives 0.166, though the three came out in the measured order. From the stack with no layer, which wasn't the check's zero, they were 0.05 V off. The measured values were interpolated or scaled from other doses, and the other elements and quantities are unchecked at this one. No measured shift was compared for Nb.", "limits": "There is no silicon channel, gate metal or fixed charge, and the layer was put at the interface by hand. The potentials have no explicit long-range electrostatics. PET-MAD's energies favour large dipoles more than r²SCAN's do, so it probably exaggerates differences between layers. The slab's free faces can set its gap. The melt's height is fixed by an assumed volume for each oxide, which the added thickness mostly repeats.", "note": "This is one small glass. Its step scatters from glass to glass by 0.6 to 1.2 V, depending on the layer, so only the mean of many is a prediction. A state's shares are as the DFT code divides it among the atoms, and another division would give other shares.", "zero_of_the_shifts": "The blank only adds HfO₂ to HfO₂, which should shift nothing, yet its vacuum step lies 0.21 ± 0.05 V from that of the stack with no layer, for an unknown cause. So the zero of these shifts is unsure by about that much, and those from the blank were mostly more negative than the measured ones.", "threshold_shift_of_all_cells_V": {"mean": -0.245, "standard_error": 0.067, "cells": 128, "mean_from_the_stack_with_no_layer": -0.032}, "r2SCAN": {"vacuum_step_hafnia_less_silica_eV": -0.738, "slab_gap_eV": 2.888, "highest_filled_state_shares": {"O": 0.96, "Si": 0.0, "Hf": 0.04, "Nb": 0.0}, "lowest_empty_state_shares": {"O": 0.32, "Si": 0.0, "Hf": 0.06, "Nb": 0.62}, "threshold_shift_V": -0.725, "largest_force_left_eV_per_angstrom": 0.073, "dopants": {"Nb": {"effective_coordination_number": 4.48, "oxygen_bond_angstrom": 1.891, "share_of_its_oxygens_on_Si": 0.0, "share_of_its_oxygens_on_Hf": 0.8}}, "Si_O_Si_bridges": 46, "oxygens_on_one_Si": 4, "O_O_bonds": 0}, "structure_from_the_learned_potentials": {"cell_angstrom": [10.5, 10.5, 28.0], "elements": "O Si O Si O O Si Si O Si O Si O O O O Si O O O O Si Si O O O Si O O O O O Si O O O O Si O O O O Si O O Si Si Si O O O Si O O Si O O O O O O Si Si O O O O O Si Si Si Si O O O O O Hf O Hf O Hf O O O O Hf O O O Hf O O O Hf Hf O O O O O Hf O O O Hf O O O O O Hf Hf Hf Hf Hf Hf O O Hf O O O O Hf Hf O Hf O O Hf O Hf O O O O Hf Hf Hf O O O O O O Nb Nb O Nb O O O O O O O Nb", "tags": "11000111100000111010100001100110101010001001010000001100100111111111110012121112111122121221121111122122122212211212212221221212222211112212121111111111111111", "positions_angstrom": [[0.371, 1.104, 11.94], [6.922, 2.172, 11.086], [5.775, 4.204, 5.425], [0.482, 7.724, 6.068], [7.397, 4.171, 7.435], [2.886, 3.909, 9.876], [5.806, 10.096, 10.928], [4.73, 6.463, 12.2], [6.847, 3.473, 12.067], [7.151, 4.893, 5.988], [1.87, 5.605, 8.304], [2.647, 4.184, 8.314], [4.549, 8.046, 6.326], [10.038, 4.964, 7.3], [6.964, 2.599, 9.53], [7.019, 5.255, 10.233], [6.304, 6.585, 9.685], [0.224, 9.252, 5.524], [7.489, 7.703, 9.658], [6.677, 8.81, 7.439], [5.671, 1.175, 11.361], [1.114, 0.074, 5.977], [10.056, 5.0, 5.669], [2.691, 8.866, 8.229], [0.391, 0.531, 7.345], [3.696, 5.175, 12.139], [2.46, 4.441, 11.338], [0.072, 7.45, 7.644], [1.223, 1.496, 5.195], [9.957, 5.878, 9.696], [2.164, 3.113, 12.156], [8.544, 4.627, 5.164], [2.937, 9.19, 9.842], [0.797, 4.043, 5.188], [2.428, 2.161, 15.651], [3.434, 2.932, 5.48], [6.913, 10.206, 9.735], [5.918, 7.465, 6.957], [4.088, 4.281, 7.579], [10.306, 6.548, 5.186], [6.228, 5.925, 12.697], [8.363, 1.619, 7.53], [0.286, 5.98, 8.324], [10.006, 3.415, 10.814], [2.669, 10.062, 6.03], [7.272, 5.013, 11.814], [9.507, 0.617, 8.152], [7.537, 9.067, 8.785], [5.611, 6.534, 8.25], [2.092, 7.518, 6.016], [8.942, 9.605, 8.257], [4.738, 3.371, 6.382], [8.334, 1.494, 11.543], [9.988, 1.176, 9.552], [7.131, 2.637, 7.919], [1.788, 3.089, 7.442], [8.852, 5.358, 12.073], [5.706, 2.26, 7.153], [6.842, 6.506, 6.02], [8.746, 9.685, 15.213], [4.508, 9.45, 10.191], [9.813, 1.824, 10.981], [2.314, 7.984, 12.42], [5.055, 6.847, 10.659], [3.938, 7.825, 12.659], [2.24, 8.001, 10.76], [6.369, 9.291, 12.211], [2.292, 0.067, 10.52], [1.791, 0.37, 12.041], [10.089, 5.01, 11.051], [1.808, 2.898, 5.804], [3.081, 8.616, 6.664], [6.224, 4.392, 15.457], [2.004, 8.965, 22.832], [6.062, 1.632, 16.651], [5.504, 8.962, 22.828], [4.918, 2.599, 13.974], [0.352, 6.147, 18.547], [3.745, 8.399, 18.426], [3.755, 2.565, 22.394], [2.106, 5.446, 19.219], [3.462, 1.104, 18.74], [5.326, 7.28, 16.998], [2.723, 0.974, 13.277], [3.757, 4.035, 21.003], [7.256, 4.033, 21.012], [3.814, 6.382, 18.525], [2.013, 6.522, 22.776], [10.403, 8.132, 18.106], [0.254, 4.037, 21.015], [7.254, 2.56, 22.398], [5.348, 9.492, 15.2], [5.403, 0.309, 18.969], [9.004, 6.521, 22.783], [1.907, 8.956, 17.609], [9.237, 9.614, 17.338], [2.488, 8.705, 15.542], [3.639, 5.182, 16.896], [0.292, 1.132, 14.491], [2.008, 3.713, 22.824], [7.258, 1.308, 20.812], [2.01, 0.188, 15.145], [3.762, 6.563, 20.818], [0.247, 1.312, 20.817], [2.193, 4.612, 14.845], [5.507, 5.152, 21.3], [0.252, 9.283, 21.018], [7.257, 6.561, 20.821], [1.684, 6.966, 13.486], [3.753, 9.283, 21.011], [9.002, 3.712, 22.832], [2.645, 6.61, 15.211], [3.02, 3.006, 13.899], [3.756, 7.814, 22.405], [2.117, 3.871, 16.858], [0.254, 7.816, 22.412], [9.004, 5.153, 21.308], [1.99, 10.374, 19.169], [5.506, 1.269, 22.764], [7.254, 7.813, 22.408], [3.753, 1.308, 20.812], [8.881, 0.017, 19.127], [7.256, 9.28, 21.014], [5.506, 6.519, 22.778], [6.928, 9.372, 14.12], [0.253, 2.565, 22.402], [3.404, 0.055, 16.954], [5.505, 10.397, 21.295], [0.256, 6.564, 20.826], [9.002, 8.964, 22.836], [2.003, 10.4, 21.301], [5.502, 3.711, 22.825], [5.198, 9.349, 17.157], [7.161, 9.632, 17.47], [4.503, 6.373, 14.571], [9.064, 5.346, 19.212], [2.002, 1.273, 22.769], [9.003, 10.4, 21.302], [7.284, 1.103, 18.499], [2.007, 5.154, 21.302], [8.348, 2.929, 14.913], [9.0, 1.27, 22.775], [7.388, 3.138, 18.338], [5.51, 5.331, 19.134], [0.375, 4.674, 17.235], [0.635, 10.222, 16.635], [6.404, 2.548, 15.096], [9.062, 1.191, 15.064], [2.792, 2.828, 18.37], [7.323, 4.937, 18.596], [1.632, 9.424, 12.841], [1.923, 6.937, 17.228], [7.505, 5.87, 17.073], [8.872, 1.188, 16.932], [7.251, 0.906, 14.143], [1.123, 5.348, 11.451], [7.258, 7.417, 14.7], [6.125, 6.282, 15.559]]}, "structure_after_r2SCAN": {"cell_angstrom": [10.5, 10.5, 28.0], "elements": "O Si O Si O O Si Si O Si O Si O O O O Si O O O O Si Si O O O Si O O O O O Si O O O O Si O O O O Si O O Si Si Si O O O Si O O Si O O O O O O Si Si O O O O O Si Si Si Si O O O O O Hf O Hf O Hf O O O O Hf O O O Hf O O O Hf Hf O O O O O Hf O O O Hf O O O O O Hf Hf Hf Hf Hf Hf O O Hf O O O O Hf Hf O Hf O O Hf O Hf O O O O Hf Hf Hf O O O O O O Nb Nb O Nb O O O O O O O Nb", "tags": "11000111100000111010100001100110101010001001010000001100100111111111110012121112111122121221121111122122122212211212212221221212222211112212121111111111111111", "positions_angstrom": [[0.323, 1.047, 12.002], [6.896, 2.138, 11.09], [5.775, 4.204, 5.425], [0.482, 7.724, 6.068], [7.397, 4.171, 7.435], [2.825, 3.826, 9.86], [5.773, 10.055, 10.996], [4.753, 6.482, 12.084], [6.813, 3.447, 12.058], [7.151, 4.893, 5.988], [1.87, 5.605, 8.304], [2.647, 4.184, 8.314], [4.549, 8.046, 6.326], [10.038, 4.964, 7.3], [6.955, 2.568, 9.528], [6.991, 5.231, 10.225], [6.371, 6.592, 9.652], [0.224, 9.252, 5.524], [7.596, 7.651, 9.573], [6.677, 8.81, 7.439], [5.65, 1.146, 11.375], [1.114, 0.074, 5.977], [10.056, 5.0, 5.669], [2.691, 8.866, 8.229], [0.391, 0.531, 7.345], [3.728, 5.228, 11.94], [2.49, 4.358, 11.35], [0.072, 7.45, 7.644], [1.223, 1.496, 5.195], [9.994, 5.823, 9.715], [2.334, 3.032, 12.208], [8.544, 4.627, 5.164], [2.914, 9.125, 9.868], [0.797, 4.043, 5.188], [2.328, 1.898, 15.806], [3.434, 2.932, 5.48], [6.891, 10.12, 9.802], [5.918, 7.465, 6.957], [4.088, 4.281, 7.579], [10.306, 6.548, 5.186], [6.186, 5.903, 12.673], [8.363, 1.619, 7.53], [0.286, 5.98, 8.324], [9.963, 3.344, 10.841], [2.669, 10.062, 6.03], [7.24, 4.984, 11.81], [9.507, 0.617, 8.152], [7.537, 9.067, 8.785], [5.611, 6.534, 8.25], [2.092, 7.518, 6.016], [8.942, 9.605, 8.257], [4.738, 3.371, 6.382], [8.291, 1.435, 11.558], [9.974, 1.129, 9.576], [7.131, 2.637, 7.919], [1.788, 3.089, 7.442], [8.826, 5.318, 12.061], [5.706, 2.26, 7.153], [6.842, 6.506, 6.02], [8.614, 9.43, 15.372], [4.456, 9.486, 10.23], [9.777, 1.754, 11.015], [2.308, 7.824, 12.432], [5.173, 7.01, 10.63], [3.94, 7.744, 12.72], [2.311, 7.857, 10.758], [6.291, 9.247, 12.3], [2.174, -0.071, 10.58], [1.67, 0.183, 12.112], [10.08, 4.936, 11.065], [1.808, 2.898, 5.804], [3.081, 8.616, 6.664], [6.128, 4.193, 15.502], [1.926, 8.637, 23.003], [5.975, 1.427, 16.81], [5.426, 8.635, 22.999], [4.837, 2.348, 14.115], [0.277, 5.831, 18.689], [3.623, 8.094, 18.565], [3.677, 2.238, 22.565], [2.031, 5.161, 19.368], [3.357, 0.793, 18.912], [5.336, 7.027, 17.261], [2.567, 0.748, 13.391], [3.679, 3.707, 21.174], [7.178, 3.706, 21.183], [3.759, 6.079, 18.692], [1.935, 6.194, 22.947], [10.316, 7.822, 18.234], [0.176, 3.71, 21.186], [7.176, 2.233, 22.569], [5.283, 9.242, 15.371], [5.31, 0.008, 19.122], [8.926, 6.193, 22.954], [1.807, 8.654, 17.742], [9.139, 9.32, 17.521], [2.334, 8.469, 15.655], [3.641, 4.869, 17.096], [0.159, 0.816, 14.587], [1.93, 3.386, 22.995], [7.18, 0.981, 20.983], [1.865, -0.037, 15.325], [3.684, 6.235, 20.989], [0.168, 0.984, 20.988], [2.182, 4.363, 14.98], [5.429, 4.824, 21.471], [0.174, 8.956, 21.189], [7.179, 6.234, 20.992], [1.715, 6.776, 13.496], [3.675, 8.955, 21.182], [8.924, 3.385, 23.003], [2.524, 6.386, 15.281], [2.947, 2.727, 14.027], [3.678, 7.486, 22.576], [2.087, 3.613, 17.023], [0.176, 7.489, 22.582], [8.926, 4.826, 21.479], [1.905, 10.043, 19.333], [5.427, 0.942, 22.935], [7.176, 7.486, 22.579], [3.675, 0.98, 20.983], [8.795, -0.304, 19.301], [7.178, 8.953, 21.184], [5.428, 6.191, 22.948], [6.822, 9.141, 14.244], [0.175, 2.238, 22.573], [3.305, -0.235, 17.115], [5.427, 10.069, 21.466], [0.178, 6.236, 20.997], [8.924, 8.637, 23.007], [1.925, 10.073, 21.472], [5.424, 3.383, 22.996], [5.108, 9.072, 17.332], [7.068, 9.376, 17.628], [4.408, 6.274, 14.816], [9.003, 5.035, 19.38], [1.924, 0.946, 22.94], [8.924, 10.073, 21.472], [7.202, 0.813, 18.684], [1.929, 4.826, 21.473], [8.265, 2.664, 15.113], [8.922, 0.942, 22.946], [7.309, 2.838, 18.545], [5.429, 5.013, 19.32], [0.316, 4.367, 17.386], [0.521, 9.975, 16.812], [6.329, 2.321, 15.258], [8.957, 0.91, 15.257], [2.694, 2.511, 18.522], [7.248, 4.641, 18.786], [1.49, 9.198, 12.807], [1.838, 6.627, 17.321], [7.419, 5.528, 17.236], [8.771, 0.899, 17.126], [7.151, 0.672, 14.312], [1.11, 5.2, 11.511], [7.156, 7.174, 14.829], [6.04, 6.062, 15.748]]}, "run_times": ["melt and quench of 2 cells with the learned potential PET-MAD, 64 runs (158 atoms): 1,985 to 5,702 s each on 4 vCPUs (AMD EPYC, Intel Xeon).", "r²SCAN relaxation, 128 runs (158 atoms): 85 to 743 s each on 16 vCPUs (AMD EPYC, Intel Xeon).", "HSE06 single point, 4 runs (158 atoms): 402 to 542 s each on 16 vCPUs (AMD EPYC)."]}